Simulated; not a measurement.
{"formula": "CsBaCrF6", "space_group": "Imma", "property": "refractive index and optical absorption", "method": {"name": "r²SCAN+U by independent particles, moved to HSE06's gap, without excitons, local fields, phonons or spin–orbit coupling", "program": "dft", "known_error": "We have no test on magnets, and in our tests on 54 other crystals with direct gaps over 1.2 eV, it missed the refractive index measured below the gap by 3% on average."}, "notes": ["In a magnet one shift for all transitions is crude, and those within an ion's own shell, which colour many such crystals, are missing.", "The onsets share the error of HSE06's gap. In our tests on 44 magnetic insulators of 3d metals, HSE06 missed the measured gap, mostly an edge of absorption, by 0.7 eV on average, and was usually too wide.", "The remaining notes are on the crystal's structure and ground state.", "In our tests on five chlorides and bromides, the gap in r²SCAN with a U was up to 1.5 eV too narrow. We have tested no fluoride, whose gap may be several eV too narrow.", "r²SCAN+U can choose the wrong magnetic order, or give one to a crystal that really has none."], "caution": "Some of these results are doubtful; see the notes after them.", "structure": {"cell": {"a": 7.528, "b": 8.55, "c": 10.51}, "sites": [["Cs", "4e", 0, 0.25, 0.5947], ["Ba", "4a", 0, 0, 0], ["Cr", "4c", 0.25, 0.25, 0.25], ["F", "4e", 0, 0.25, 0.194], ["F", "4e", 0, 0.25, 0.874], ["F", "16j", 0.2114, 0.093, 0.3746]], "relaxed_in": "r²SCAN+U (U = 1 eV on Cr)", "starting_structure": "a calculated one from the Alexandria database"}, "values": {"refractive_index_at_long_wavelengths": 1.49, "electronic_permittivity": 2.23, "refractive_index_at_589_nm": 1.5, "refractive_index_at_589_nm_by_polarisation": {"along a": 1.49, "along b": 1.51, "along c": 1.51}, "birefringence_at_long_wavelengths": 0.023, "birefringence_at_589_nm": 0.023, "abbe_number": 76, "onset_of_direct_absorption_at_1_per_μm_eV": 5.2, "onset_above_band_gap_eV": 0.51, "onset_of_direct_absorption_at_10_per_μm_eV": 8.54, "direct_absorption_at_589_nm_per_μm": 0, "efficiency_of_an_ideal_solar_cell_0.5_μm_thick_by_direct_absorption_percent": 0.0}, "ground_state": {"method": "r²SCAN+U", "program": "dft", "energy_above_hull_meV_per_atom": 46, "magnetic_order": "ferromagnetic", "kind_of_order_is_decided_in_this_method": false}, "notes_on_the_results": {"notes": ["Every transition is moved up by 1.75 eV, which makes the least direct gap 4.70 eV, as in HSE06. That is also its band gap, to within 0.02 eV.", "The transition across r²SCAN+U's least direct gap, at Γ, is forbidden or nearly so: its Kane energy 2|p|²/m is under 0.01 eV. No transition at that point up to 3.0 eV higher has a mean Kane energy of 1 eV.", "Direct absorption that is under 1 per μm, but can still matter in a thick piece, begins at the least direct gap of 4.70 eV.", "Some polarisation reaches 1 per μm at 5.08 eV, but from 6.19 to 7.15 eV none does, and only at 7.28 eV do they all. By axis, it is first reached at 5.08 eV along a, 7.28 eV along b and 7.26 eV along c. In between, the strongest absorption falls back to 0.03 per μm, at 6.92 eV.", "Up to 12 eV, the mean ε₂, smoothed by 0.1 eV, has peaks of 1.2 at 8.8 eV, 1.8 at 9.5 eV, 1.7 at 11.1 eV and 1.6 at 11.6 eV.", "A weaker band lies below the main absorption, and the onset at 1 per μm may be either's.", "The remaining notes are on the crystal's structure and ground state.", "The crystal lies 46 meV per atom above another structure of this formula, one from our own calculations in space group C2/m.", "The magnetic order is undecided, since the lowest states are too close to rank with confidence.", "The gap depends on the order: in r²SCAN+U and on the same k-points, another state, with opposed spins and no net moment, has a gap that is 0.39 eV wider."]}, "run_times": {"this_property": ["HSE06 single point with band energies (18 atoms, 3×3×3 k-mesh, bands at 5 k-points, spin-polarised): 53 s on 16 vCPUs (Intel Xeon).", "r²SCAN+U single point with independent-particle optics (18 atoms, 5×5×5 k-mesh, 165 bands, k·p interpolation between the k-points, spin-polarised): 1.7 min on 16 vCPUs (Intel Xeon).", "r²SCAN+U single point with independent-particle optics (18 atoms, 5×5×5 k-mesh, 1 k-point for the optics, 52 empty bands, spin-polarised): 51 s on 16 vCPUs (Intel Xeon).", "Together these used 55 vCPU-minutes."]}}